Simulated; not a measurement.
{"formula": "CaZrBi", "space_group": "P4/nmm", "property": "relaxed structure and formation energy", "method": {"name": "r²SCAN+rVV10", "program": "dft", "known_error": "On compounds with a large volume per atom in our tests, it missed measured formation enthalpies by 0.06 eV per atom and volumes by 1.7% on average. Its competing phases and elements may have used any of our builds. Put on one zero, their energies agreed within 0.13 meV per atom in nine of ten, but about one magnetic run in fifty ended in another state."}, "notes": ["A learned potential took the relaxation's first steps, and DFT finished it. No distortion of lower symmetry was looked for, except any that an order of spins or orbitals brings, so the crystal may be unstable against one.", "The values with spin–orbit coupling rest on a further run, with no atom moved. All the others leave it out. In our tests on four compounds of Pb, formation energies lay 0.12 eV per atom below measured enthalpies on average without the coupling, and 0.03 below with it.", "The hull is built from a list of measured and predicted phases of these elements, in the same method. Most of those were relaxed by a learned potential and then loosely by DFT, which in a few left the potential's cell as it was.", "In our tests the cohesive energies of 22 transition metals missed by 0.4 eV per atom on average, and a compound carries its elements' errors in proportion.", "Without spin–orbit coupling, which lowers free atoms of Tl, Pb, Bi and Po, the cohesive energy is too high.", "The states at the Fermi level are averaged over about 0.1 eV.", "Our list of phases has no other structure of this formula, so none was compared."], "structure": {"origin_choice": 2, "cell": {"a": 4.428, "c": 8.427}, "sites": [["Ca", "2c", 0.25, 0.25, 0.3409], ["Zr", "2a", 0.75, 0.25, 0], ["Bi", "2c", 0.25, 0.25, 0.7366]], "relaxed_in": "r²SCAN+rVV10", "before_relaxation": {"source": "a calculated one from the Open Quantum Materials Database", "space_group": "P4/nmm", "origin_choice": 2, "cell": {"a": 4.459, "c": 8.463}, "sites": [["Ca", "2c", 0.25, 0.25, 0.3387], ["Zr", "2a", 0.75, 0.25, 0], ["Bi", "2c", 0.25, 0.25, 0.7376]]}}, "values": {"formation_energy_eV_per_atom": -0.729, "energy_above_hull_meV_per_atom": 10, "cohesive_energy_eV_per_atom": 4.31, "band_gap_eV": 0.0, "states_at_fermi_level_per_eV_per_atom": 0.27, "unenhanced_sommerfeld_coefficient_mJ_per_K2_per_mol_of_atoms": 0.64, "density_g_per_cm3": 6.84, "volume_Å3_per_atom": 27.53, "magnetic_order": "none", "list_of_orders": [{"order": "parallel spins", "energy_meV_per_magnetic_atom": -2.6}, {"order": "no moments", "energy_meV_per_magnetic_atom": 0}], "formation_energy_with_spin_orbit_eV_per_atom": -0.704, "band_gap_with_spin_orbit_eV": 0.0, "states_at_fermi_level_with_spin_orbit_per_eV_per_atom": 0.27, "dimensions_of_bonding": 3, "is_polar": false, "nearest_neighbours_Å": {"Zr–Zr": 3.13, "Zr–Bi": 3.14, "Ca–Bi": 3.2}, "neighbours": {"Ca": "5 Bi (4 at 3.20 and 1 at 3.33 Å), 4 Zr at 3.63 Å and 4 Ca at 4.12 Å", "Zr": "4 Zr at 3.13 Å, 4 Bi at 3.14 Å and 4 Ca at 3.63 Å [cuboctahedron]", "Bi": "4 Zr at 3.14 Å and 5 Ca (4 at 3.20 and 1 at 3.33 Å)"}, "lowest_mixture_of_other_formulas": [{"formula": "Ca5Bi3", "space_group": "Pnma", "share_of_atoms": 0.533, "formation_energy_eV_per_atom": -1.048, "structure_is_from": "the Materials Project"}, {"formula": "Zr3Bi", "space_group": "I-4", "share_of_atoms": 0.267, "formation_energy_eV_per_atom": -0.342, "structure_is_from": "the Materials Project"}, {"formula": "Zr2Bi", "space_group": "I4/mmm", "share_of_atoms": 0.2, "formation_energy_eV_per_atom": -0.444, "structure_is_by_analogy": true}], "energy_above_that_mixture_meV_per_atom": 10}, "notes_on_the_results": {"notes": ["The formation energy is relative to fcc Ca, ω-Zr (lower in r²SCAN+rVV10 than its usual form) and rhombohedral Bi.", "The relaxed crystal is itself among the listed phases, one from OQMD.", "This is the lowest state found from seven collinear starts. The list's distances and energies, per Zr, are from rougher runs with fewer k-points, on the structure relaxed from parallel spins. With the full k-points, and relaxed only where that promised a gain, the lowest of them loses its moments.", "Its electrons could fill whole bands, but these overlap the next by at least 1.39 eV."]}, "run_times": {"relaxation_and_ground_state": ["The learned potential PET-MAD, first guess at the structure, which DFT may not use (6 atoms): 13 s on 4 vCPUs (AMD EPYC).", "r²SCAN+rVV10 single point, 10 runs (6 atoms): from 4 s (192 k-points, light settings) to 32 s (192 k-points, spin-polarised, light settings) on 4 vCPUs (Intel Xeon), summing to 2.0 min.", "r²SCAN+rVV10 single point, 3 runs (12 atoms, spin-polarised, light settings): from 19 s (128 k-points) to 27 s (96 k-points) on 16 vCPUs (Intel Xeon), summing to 67 s.", "r²SCAN+rVV10 relaxation (6 atoms, 216 k-points, 5 steps): 14 s on 4 vCPUs (Intel Xeon).", "r²SCAN+rVV10 single point with band energies (6 atoms, 294 k-points, bands at 144 k-points): 6 s on 16 vCPUs (Intel Xeon).", "r²SCAN+rVV10 single point with density of states (6 atoms, 128 k-points, 1,024-point k-mesh for the density of states): 10 s on 4 vCPUs (Intel Xeon).", "r²SCAN+rVV10+SOC single point with density of states (6 atoms, 128 k-points, 1,024-point k-mesh for the density of states): 13 s on 16 vCPUs (Intel Xeon).", "Together these used 33 vCPU-minutes."]}}